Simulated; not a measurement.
{"formula": "Nd2CuScS5", "space_group": "Cmc2_1", "property": "refractive index and optical absorption", "method": {"name": "r²SCAN by independent particles, moved to HSE06's gap, without excitons, local fields, phonons or spin–orbit coupling", "program": "our DFT code", "known_error": "We have no test with 4f electrons held in the core, and in our tests on 54 other crystals with direct gaps over 1.2 eV, it missed the refractive index measured below the gap by 3% on average."}, "notes": ["The onsets share the error of HSE06's gap. In our tests on 80 compounds of Cu or Ag, HSE06 missed the measured gap by 0.35 eV on average, and was usually too narrow.", "The remaining notes are on the crystal's structure and ground state.", "Nd is calculated as trivalent, with its 4f electrons held in the core, so their moment and levels are left out. Its PAW file is pslibrary's, regenerated with an added f projector that was set by agreement with VASP.", "r²SCAN puts Cu's and Ag's filled d levels too high, so such a compound's gap is typically 0.6 to 1.1 eV too narrow, and can close."], "caution": "Some of these results are doubtful; see the notes after them.", "structure": {"cell": {"a": 3.861, "b": 16.559, "c": 11.51}, "sites": [["Nd", "4a", 0, 0.1098, 0], ["Nd", "4a", 0, 0.1261, 0.3782], ["Cu", "4a", 0, 0.4375, 0.2345], ["Sc", "4a", 0, 0.1944, 0.676], ["S", "4a", 0, 0.0484, 0.6306], ["S", "4a", 0, 0.2875, 0.0233], ["S", "4a", 0, 0.3091, 0.3305], ["S", "4a", 0, 0.3528, 0.6851], ["S", "4a", 0, 0.4984, 0.9075]], "relaxed_in": "r²SCAN", "starting_structure": "a calculated one from the Alexandria database"}, "values": {"refractive_index_at_long_wavelengths": 2.9, "electronic_permittivity": 8.41, "refractive_index_at_589_nm": 2.9, "refractive_index_at_589_nm_by_polarisation": {"along a": 2.79, "along b": 3.06, "along c": 2.85}, "birefringence_at_long_wavelengths": 0.064, "birefringence_at_589_nm": 0.279, "abbe_number": null, "onset_of_direct_absorption_at_1_per_μm_eV": 1.45, "onset_above_band_gap_eV": 0.5, "onset_of_direct_absorption_at_10_per_μm_eV": 1.63, "direct_absorption_at_589_nm_per_μm": 8.4, "efficiency_of_an_ideal_solar_cell_0.5_μm_thick_by_direct_absorption_percent": 21.7}, "ground_state": {"method": "r²SCAN", "program": "our DFT code", "energy_above_hull_meV_per_atom": 4, "magnetic_order_without_4f_moments": "none"}, "notes_on_the_results": {"notes": ["Every transition is moved up by 0.55 eV, which makes the least direct gap 1.07 eV, as in HSE06. The band gap in HSE06 is 0.95 eV, and without phonons nothing is absorbed between the two.", "The transition across r²SCAN's least direct gap, at Γ, is forbidden or nearly so: its Kane energy 2|p|²/m is under 0.01 eV. The first transition at that point whose mean Kane energy is 1 eV or more lies 2.11 eV higher.", "Direct absorption that is under 1 per μm, but can still matter in a thick piece, begins at the least direct gap of 1.07 eV.", "Some polarisation reaches 1 per μm at 1.13 eV, and at 1.51 eV all of them do, a spread of 0.37 eV. By axis, it is first reached at 1.13 eV along a, 1.51 eV along b and 1.37 eV along c. In between, the strongest absorption falls back to 0.82 per μm, at 1.30 eV.", "Up to 8 eV, the mean ε₂, smoothed by 0.1 eV, has peaks of 3.7 at 1.7 eV, 6.5 at 3.5 eV and 9.7 at 6.2 eV.", "Light of 589 nm lies above the direct gap, so the index there is the real part of a complex one, which we haven't tested and which can change fast with the wavelength. The mean index rises by 0.1083 from 656 to 486 nm, for an Abbe number of 17.5, which doesn't count, since the crystal absorbs at or near those wavelengths.", "Sunlight (AM1.5G) offers 51.1 mA/cm² above the band gap of 0.95 eV, of which a film 500 nm thick on a mirror, with no reflection at its front, absorbs 36.2 by direct transitions. With only the radiative loss of a perfect absorber with that gap, a film's efficiency would be 21.7%. That is as uncertain as the absorption near the edge.", "The shift exceeds the gap that it corrects, so the strength of the absorption near the edge is uncertain. The 4f electrons of Nd are held in the core, so every transition from or to them is missing, and the real crystal can absorb light below these onsets."]}, "run_times": {"this_property": ["Our DFT code, HSE06 single point with band energies (18 atoms, 81 k-points, bands at 3 k-points): 4.2 min on 32 vCPUs (Intel Xeon).", "Our DFT code, HSE06 single point (18 atoms, 81 k-points): 2.6 min on 32 vCPUs (Intel Xeon).", "Our DFT code, r²SCAN single point with independent-particle optics (18 atoms, 120 k-points, 60-point k-mesh for the optics, 183 bands, k·p interpolation between the k-points): 6.4 min on 4 vCPUs (Intel Xeon).", "Our DFT code, r²SCAN single point with independent-particle optics (18 atoms, 120 k-points, 1 k-point for the optics, 56 empty bands): 3.0 min on 4 vCPUs (Intel Xeon).", "Together these used 4.3 vCPU-hours."]}}